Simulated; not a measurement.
{"property": "capture of carriers at a defect's level", "host": "monoclinic HfO₂", "formula": "HfO2", "space_group": "P2_1/c", "defect": "an interstitial Mo", "symbol": "Mo_i", "level": "(+1/0)", "series": ["Capture at the levels of Mo_i in monoclinic HfO₂", "Capture at the (+1/0) level of Mo_i in monoclinic HfO₂, alone and with a neighbouring defect", "Capture at the (+1/0) level of interstitials in monoclinic HfO₂", "Capture at the (+1/0) level of interstitial Mo, in several hosts"], "method": "Every value is calculated by DFT, and not measured, in our plane-wave PAW DFT code. Each is under its method's name: the screened hybrid HSE06; DD-r²SCAN, which is r²SCAN with a share of 1/ε∞ = 0.22 of unscreened exact exchange; the middle-range hybrid HISS; or plain r²SCAN, whose gap is too narrow. The cell has 144 sites, on r²SCAN's lattice, with one mean-value k-point and smooth cutoffs centred on 510 eV (HSE06 and HISS) and 540 eV (DD-r²SCAN and r²SCAN). Each charge's start came from a search of many sites, shapes and spins in r²SCAN and HSE06. HSE06 relaxed those starts. To find two states that a downhill path joins, one charge's structure is then given the other charge and relaxed. Each method relaxed both states at those spins, and followed each along the line through the minima, with closed shells kept unpolarised. Lower electronic states were searched for at both minima's structures, and not at the other points. The points take a looser SCF tolerance than the default, which moved a test's energy by under 0.2 meV. Where the carrier leaves its orbital on the defect, the difference of the two curves is extended as a straight line. Levels have Kumagai and Oba's correction (Phys. Rev. B 89, 195205), and count from that method's own band edges. The ions beyond the cell are added, as a second vibration that a point charge displaces, to the relaxation energies, Huang–Rhys factors, light, barriers and cross-sections. Cross-sections follow Alkauskas, Yan and Van de Walle (Phys. Rev. B 90, 075202), on each method's anharmonic curves. All take HSE06's electron–phonon coupling with the bands within 26 meV of the edge, uncorrected for the cell's charge, and a point charge's Sommerfeld factor at HSE06's harmonic mean mass. That analysis is by our own code. There is no spin–orbit coupling, dispersion term, vibrational entropy or narrowing of the gap by vibrations.", "lab_check": {"result": "This kind missed most of the marks that were set before it was compared with measurements. Only its levels passed. The figures are HSE06's, mostly for Si, Ge and GaN, and no gate oxide or silicon nitride was checked.", "levels": "Passed in HSE06 and DD-r²SCAN, and missed in the other two. 55 of 57 were found, and missed by 0.13 eV on average (10% of the gap), and by up to 0.67. DD-r²SCAN's missed by 0.13, HISS's by 0.18 and r²SCAN's by 0.28. Differences within a host missed by 0.14 eV, which is 90% of their mean size, though those over 0.2 eV had the right sign in 93% of pairs. The only three in oxides (Ga₂O₃ and ZnO) were all about 0.4 eV too shallow (34 to 71% of their depth). HSE06's gaps of GaN and AlN are 8% too narrow, and the other hybrids' 5 to 16% too wide. Oxides' gaps may be further off.", "relaxation_energies": "Missed. 20 were too large by 0.17 eV on average (53% of the measured mean), as an offset and not a factor, and the other hybrids' were larger still. In GaN about 0.07 eV of that comes from how the measured ones are defined. Changes within a host were good to 28%, and those over 0.1 eV had the right sign in 96% of pairs. Ten phonon energies were 37% too low, largely as they leave out the ions beyond the cell.", "light": "Missed. All 16 energies were too low, by 0.45 eV on average (17%; DD-r²SCAN's missed by 12% and HISS's by 11%) and by up to 1.3 in ZnO, though changes over 0.2 eV within a host all had the right sign. Ten widths in GaN were within 11% on average, but their order was unreliable.", "cross_sections": "Missed badly. 30 of 44 got a value. The 16 that release under three times their relaxation energy were off by a median factor of 10, and by up to 10⁵. The other 14 were off by a median factor of about 6,000, and by up to 10¹⁰ or more, nearly all too low, as were all 7 at attractive centres.", "barriers": "Missed. The cross-sections' own had a value for only 11, which missed by 0.02 eV on average, or as much as their size. Of the 16 classical barriers on the curves, 8 were under 0.1 eV, and the rest were 0.12 to 2.3 eV. So a high barrier or a small cross-section here doesn't show that the real capture is slow."}, "known_error": "A random sample, of 69 levels of 25 defects, was repeated in HSE06 in a cell about twice as large, at one k-point. In gaps over 2 eV the levels moved by 0.3% of the gap on average, the relaxation energies by 1.5% of their mean and the barriers by 5% of theirs. In narrower gaps those were 1.3%, 7% and 27%, the last mostly in a few cases. Cross-sections typically moved under twofold, but at worst by over 10⁵ (in Ge). By the later, fuller set of those repeats, about one in nine distances between the minima, and one in seven Huang–Rhys factors, moved by 10% or more. Searching 26 crossings in all coordinates changed their barriers by about 20% of their mean, and lowered 5 by over 0.1 eV. In a small cell, VASP's HSE06 repeated 172 sums of the two relaxation energies to 0.3% of their mean in the wider gaps, and to 0.5% in the narrower. In one more it ended in another electronic state, and was 55% higher. A barrier that rests on an extended curve is rough. Searching 47 defects again, with three times the random moves, found a state that was over 0.1 eV lower at 5 of their 154 stable charges (3%), all in oxides.", "definitions": "Q is the mass-weighted distance along the straight line from the higher charge's minimum (x = 0) to the lower's (x = 1). A charge's relaxation energy is its energy at the other's structure above its own minimum. Its phonon energy is from the cell's curvature along Q about that minimum, and its Huang–Rhys factor counts the phonons in its relaxation. A barrier on the curves is the least classical energy at which the two states meet, with the carrier at its band's edge. Tunnelling or a crossing off the line can make a real activation energy far lower, and a repulsive centre's field adds to it. Marcus's is (released − λ)²/4λ, for the mean relaxation energy λ, where the two are within twofold. A capture is inverted if it releases more than the final charge's relaxation energy. Light's energies are vertical ones, between the level and that band's edge. They're given where they lie in the gap and both charges keep the carrier on the defect, and don't show that it glows. A width is at half height, for a Gaussian. It takes one vibration along the line for all those in the cell, and so is narrower than they would give wherever soft and stiff ones both take part. A cross-section is for direct capture by many phonons alone, into one final structure, and is the coefficient over √(3kT/m), with the density-of-states mass. It leaves out capture through excited or hydrogen-like states, other vibrations, Auger capture and light, so a real one can be far larger. The carrier is taken to be in its band, though many oxides trap holes by themselves. A host's atom between the sites, with an empty site beside it, has sometimes just swung aside by about 1 Å, with its bonds whole. A small v is a vacancy.", "notes_with_values_in_HSE06_unless_they_name_another_method": ["In this host HSE06 traps a hole with no defect, about 0.11 eV from its band's edge. So a defect binds one only by as much as its level is deeper than that.", "Some of these results are doubtful; see the notes after them."], "band_gap_eV": {"HSE06": 5.72, "DD-r²SCAN": 6.58, "HISS": 6.58, "r²SCAN": 4.59}, "level_above_valence_band_eV": {"HSE06": 4.41, "DD-r²SCAN": 5.0, "HISS": 5.23, "r²SCAN": 3.59}, "distance_between_the_minima_u½Å": {"HSE06": 2.53, "DD-r²SCAN": 2.54, "HISS": 2.49, "r²SCAN": 2.53}, "longest_move_of_an_atom_Å": {"HSE06": 0.14, "DD-r²SCAN": 0.14, "HISS": 0.13, "r²SCAN": 0.14}, "part_of_each_relaxation_energy_from_ions_beyond_the_cell_eV": 0.28, "states": [{"charge": 1, "net_spin_μB": 1, "structure_in_HSE06": "One Mo lies between the sites, with 6 O at 2.10 to 2.23 Å and 3 Hf at 2.59 to 2.71 Å.", "relaxation_energy_eV": {"HSE06": 0.84, "DD-r²SCAN": 0.86, "HISS": 0.88, "r²SCAN": 0.81}, "phonon_energy_meV": {"HSE06": 27, "DD-r²SCAN": 27, "HISS": 28, "r²SCAN": 26}, "Huang_Rhys_factor": {"HSE06": 24.0, "DD-r²SCAN": 25.0, "HISS": 24.0, "r²SCAN": 24.0}}, {"charge": 0, "net_spin_μB": 0, "relaxation_energy_eV": {"HSE06": 0.79, "DD-r²SCAN": 0.82, "HISS": 0.83, "r²SCAN": 0.75}, "phonon_energy_meV": {"HSE06": 26, "DD-r²SCAN": 27, "HISS": 28, "r²SCAN": 25}, "Huang_Rhys_factor": {"HSE06": 23.0, "DD-r²SCAN": 23.0, "HISS": 23.0, "r²SCAN": 22.0}}], "electron_capture": {"reaction": "Mo_i(+1) + e⁻ → Mo_i(0)", "centre": "attractive", "energy_released_eV": {"HSE06": 1.31, "DD-r²SCAN": 1.58, "HISS": 1.35, "r²SCAN": 1.0}, "barrier_on_the_curves_eV": {"HSE06": 0.09, "HISS": 0.09, "r²SCAN": 0.02}, "Marcus's_barrier_eV": {"HSE06": 0.07, "DD-r²SCAN": 0.16, "HISS": 0.07, "r²SCAN": 0.02}, "emitted_light_eV": {"HSE06": 0.51, "DD-r²SCAN": 0.76, "HISS": 0.51, "r²SCAN": 0.25}, "its_width_at_0_K_eV": {"DD-r²SCAN": 0.45}, "absorbed_light_that_frees_the_carrier_eV": {"HSE06": 2.15, "DD-r²SCAN": 2.44, "HISS": 2.22, "r²SCAN": 1.8}, "doubts_on_the_cross_section": "An attractive centre often captures much faster through its hydrogen-like states.", "direct_multiphonon_cross_section_at_300_K_cm²": {"HSE06": 1.9e-15, "DD-r²SCAN": 2e-16, "HISS": 2.1e-15, "r²SCAN": 9.9e-15}, "its_range_among_the_hybrids_in_decades": 1.0, "in_HSE06": {"coupling_eV_per_u½Å": 0.0087, "coupling_taken_at": "Mo_i(0)", "Sommerfeld_factor_at_300_K": 10.0, "coefficient_at_300_K_cm³_per_s": 1.8e-08, "cross_section_cm²": {"150 K": 2.3e-15, "450 K": 2e-15}, "its_activation_energy_near_300_K_eV": 0.0}}, "hole_capture": {"reaction": "Mo_i(0) + h⁺ → Mo_i(+1)", "centre": "neutral", "energy_released_eV": {"HSE06": 4.41, "DD-r²SCAN": 5.0, "HISS": 5.23, "r²SCAN": 3.59}, "barrier_on_the_curves_eV": {"HSE06": "over 2.5", "DD-r²SCAN": "over 2.5", "HISS": "over 2.5"}, "Marcus's_barrier_eV": {"HSE06": "over 2.5", "DD-r²SCAN": "over 2.5", "HISS": "over 2.5", "r²SCAN": "over 2.5"}, "emitted_light_eV": {"HSE06": 3.57, "DD-r²SCAN": 4.14, "HISS": 4.35, "r²SCAN": 2.78}, "its_width_at_0_K_eV": {"HSE06": 0.47, "DD-r²SCAN": 0.47, "HISS": 0.48, "r²SCAN": 0.46}, "absorbed_light_that_frees_the_carrier_eV": {"HSE06": 5.21, "DD-r²SCAN": 5.82, "HISS": 6.06, "r²SCAN": 4.34}, "doubts_on_the_cross_section": "In HSE06 the capture releases over three times its relaxation energy, where one vibration gives far too little, and other routes usually take over. The coupling along the line is very weak, as it is where symmetry forbids it, so other vibrations, or a band just past the edge, may carry the capture.", "direct_multiphonon_cross_section_at_300_K_cm²": {"HSE06": "under 1e-24", "DD-r²SCAN": "under 1e-24", "HISS": "under 1e-24", "r²SCAN": "under 1e-24"}, "in_HSE06": {"coupling_eV_per_u½Å": 0.0024, "coupling_taken_at": "Mo_i(+1)", "Sommerfeld_factor_at_300_K": 1.0}}, "agreement_between_methods": {"the_level_lies": {"in the gap's upper half": "HSE06, DD-r²SCAN, HISS and r²SCAN"}, "the_lower_barrier_on_the_curves_is": {"the electron's": "HSE06, DD-r²SCAN, HISS and r²SCAN"}, "the_electron's_capture_is": {"inverted": "HSE06, DD-r²SCAN, HISS and r²SCAN"}, "the_hole's_capture_is": {"inverted": "HSE06, DD-r²SCAN, HISS and r²SCAN"}, "range_of_λ_among_the_hybrids_as_percent_of_its_mean": 4}, "atoms_in_HSE06": {"orbital_that_takes_the_carrier": "By Löwdin's projections at x = 0.5 and one k-point, which can make like atoms differ, it has 67% on Mo1 (mostly d), and 1% on the half of the atoms that is furthest from the defect.", "bonds_and_near_distances_that_change_most_Å_from_+1_to_0": ["O4–Hf6 2.398 → 2.321", "Hf7–O7 2.137 → 2.063", "Hf4–Mo1 2.853 → 2.790", "O1–Hf3 2.427 → 2.482", "O7–Hf3 2.358 → 2.304", "O4–Mo1 2.196 → 2.247"], "columns": "atom | place at x = 0, in Å from the defect's middle | move to x = 1, in Å | moments at x = 0 and 1, in μB | Bader charges likewise", "nearest_atoms": ["Mo1 | 0.00 0.00 0.00 | -0.01 0.01 0.02 | 0.74 0.00 | 1.08 0.73", "O1 | 1.36 1.25 -0.98 | -0.02 0.02 -0.01 | 0.01 0.00 | -1.39 -1.39", "O2 | -1.14 -1.26 1.24 | -0.02 -0.05 0.01 | 0.02 0.00 | -1.34 -1.35", "O3 | -1.45 1.59 0.12 | -0.02 0.04 -0.01 | 0.02 0.00 | -1.37 -1.37", "O4 | 0.86 1.21 1.62 | 0.02 0.06 0.04 | 0.02 0.00 | -1.40 -1.41", "O5 | -0.59 -1.61 -1.42 | -0.01 0.01 -0.01 | 0.01 0.00 | -1.35 -1.35", "O6 | 1.71 -1.29 -0.62 | 0.00 -0.01 0.00 | 0.01 0.00 | -1.38 -1.38", "Hf1 | 0.76 -0.28 -2.46 | -0.04 0.03 0.02 | 0.02 0.00 | 2.59 2.57", "Hf2 | 0.24 -2.62 0.37 | 0.02 0.03 0.03 | 0.02 0.00 | 2.65 2.62", "Hf3 | 2.58 0.14 0.79 | -0.05 -0.04 0.04 | 0.02 0.00 | 2.65 2.61", "O7 | 1.34 -1.46 2.01 | 0.10 -0.07 0.06 | 0.04 0.00 | -1.41 -1.41", "Hf4 | -2.73 0.06 0.83 | 0.05 -0.01 -0.01 | 0.01 0.00 | 2.69 2.63", "O8 | -0.99 0.85 -2.63 | -0.01 0.04 -0.07 | 0.03 0.00 | -1.36 -1.36", "Hf5 | -0.21 -0.37 3.00 | 0.04 -0.01 -0.08 | 0.01 0.00 | 2.74 2.70", "Hf6 | 2.05 2.29 3.40 | -0.01 0.00 -0.01 | 0.00 0.00 | 2.78 2.77", "Hf7 | 2.05 -2.92 3.40 | 0.02 -0.03 0.03 | 0.01 0.00 | 2.77 2.76"]}, "curves_in_HSE06": {"columns": "x | Q in u½Å | the cell's energy in eV above its own minimum, of Mo_i(+1) | of Mo_i(0). Brackets mark a point that the curve leaves out, as one charge's electrons are changing their state there or before it, and a dash one that wasn't obtained.", "points": ["-2.17 | -5.51 | 2.599 | (4.446)", "-1.59 | -4.03 | 1.399 | (3.171)", "-1.04 | -2.63 | 0.599 | 2.044", "-0.50 | -1.27 | 0.139 | 1.130", "0.00 | 0.00 | 0.000 | 0.510", "0.25 | 0.63 | 0.035 | 0.289", "0.50 | 1.27 | 0.140 | 0.130", "0.75 | 1.90 | 0.315 | 0.033", "1.00 | 2.53 | 0.561 | 0.000", "1.52 | 3.84 | 1.300 | 0.144", "2.05 | 5.20 | 2.393 | 0.607", "2.59 | 6.56 | 3.828 | 1.408", "3.14 | 7.96 | 5.674 | 2.609"]}, "host_crystal": {"primitive_cell_Å": ["5.1136 0.0000 -0.0068", "0.0000 5.1816 0.0000", "-0.8647 0.0000 5.2237"], "supercell_matrix": [[-1, 2, -1], [1, 2, 1], [2, -1, -1]], "nearest_image_Å": 12.4, "means_over_directions_in_r²SCAN": {"optical_permittivity": 4.55, "static_permittivity": 17.6, "mean_longitudinal_optical_phonon_meV": 83}, "masses_of_one_band_and_valley_in_HSE06": {"electron": {"density_of_states": 1.6, "harmonic_mean": 1.3}, "hole": {"density_of_states": 3.1, "harmonic_mean": 2.7}}}, "notes_on_the_results": {"notes_with_values_in_HSE06_unless_they_name_another_method": ["In the search for starts Mo_i(0) had another spin within 0.1 eV, so its spin is undecided."]}, "run_times": ["HSE06 relaxation and search for lower electronic states in our DFT code, 3 runs (145 atoms): 30 to 32 s each on one H200.", "HSE06 in our DFT code: both charges' relaxations, the points of both curves, and the searches for lower electronic states (145 atoms): 301 s on one H200.", "HSE06 relaxation of the perfect supercell, and band edges in the primitive cell, in our DFT code (144 atoms): 19 s on one H200.", "HSE06 electron–phonon couplings with the band edges in our DFT code (145 atoms): 153 s on one H200.", "DD-r²SCAN in our DFT code: both charges' relaxations, the points of both curves, and the searches for lower electronic states (145 atoms): 355 s on one H200.", "DD-r²SCAN relaxation of the perfect supercell, and band edges in the primitive cell, in our DFT code (144 atoms): 17 s on one H200.", "HISS in our DFT code: both charges' relaxations, the points of both curves, and the searches for lower electronic states (145 atoms): 299 s on one H200.", "HISS relaxation of the perfect supercell, and band edges in the primitive cell, in our DFT code (144 atoms): 49 s on one H200.", "r²SCAN in our DFT code: both charges' relaxations, the points of both curves, and the searches for lower electronic states (145 atoms): 967 s on 32 vCPUs (AMD EPYC).", "r²SCAN relaxation of the perfect supercell, and band edges in the primitive cell, in our DFT code (144 atoms): 20 s on 32 vCPUs (AMD EPYC)."]}